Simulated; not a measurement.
{"material": "amorphous Lu₀.₈Sc₀.₂O₁.₅ on GaN", "family": "amorphous insulators on GaN and silicon carbide", "design": {"channel": "GaN", "host": "Lu", "guest": "Sc", "share": 0.2, "nitrogen": 0}, "what": "one periodic stack of amorphous Lu₀.₈Sc₀.₂O₁.₅ and GaN(0001), with two interfaces", "formula": "Ga120Lu32Sc8H18N120O69", "method": "Quenched from the melt with the learned potential PET-MAD, and partly relaxed in r²SCAN with the channel's inner planes held. The barriers use this stack's line-up, HSE06 edges for the channel, and dielectric-dependent PBE0 edges for the vibrating glass. The channel is two mirrored halves, whose backs are capped with hydrogen and face each other across a gap.", "check_against_measurements": {"summary": "Barriers for holes were compared with 18 photoemission values from three groups, mostly of simple oxides on GaN. A change of insulator within one group's values was 0.63 eV off, against 1.03 eV for predicting no change, but among the metal oxides alone it was hardly better than predicting no change. Barriers for electrons failed the same check (1.6 eV off, no better than no change), and oxynitrides, the interface's own dipole and the other properties are unchecked.", "properties": {"barrier for holes": {"bar": "missed, with an error in a change of 0.63 eV, where 0.5 was allowed and predicting no change gives 1.03", "least_change_taken_as_resolved": "0.65 eV"}}, "failed": {"barrier for electrons": "an error in a change of 1.63 eV, against a bar of 0.50 and 1.60 for predicting no change"}}, "known_limit": "Against 12 measured cases on GaN and SiC, ten of this method's conduction edges were within about 0.8 eV, as often high as low. MgO's was about 3 eV too low, and that of an oxide of Al and Ti 1.5 eV too high. So a change in the barrier for electrons between insulators was no better than predicting none.", "caveats": ["By our own rule, a cell is partly crystallised if its cations' strongest Bragg peak is over half a perfect crystal's. Glassy ones have 0.15 to 0.4 of it, and some lie between.", "The hybrid's gaps of these glasses can miss those of real films by about 2 eV either way. Silica's is 9.9 eV against a measured 8.9 (Afanas'ev and Stesmans, 2000), and MgO's barriers on GaN are 2.3 eV for holes and 0.1 for electrons, against a measured 1.2 and 2.8 (Supardan and colleagues, 2019)."], "quench_ps": 13.8, "partly_crystallised": false, "strongest_bragg_peak_of_the_cations": 0.368, "barriers_ev": {"electrons": 1.293, "holes": 1.318}, "r2scan_gap_at_one_k_point_ev": 2.304, "largest_force_left_ev_angstrom": 0.083, "structure_from_learned_potential": {"lattice_angstrom": [[9.567, 5.524, 0.0], [-9.567, 5.524, 0.0], [0.0, 0.0, 44.934]], "sites_fractional": [["Ga", 1.0, 0.5, 0.6257], ["Ga", 0.1694, 0.8332, 0.6266], ["Ga", 0.9988, 0.9996, 0.6149], ["Ga", 0.1662, 0.3345, 0.6249], ["Ga", 0.3349, 0.6702, 0.6254], ["Ga", 0.3323, 0.1643, 0.6245], ["Ga", 0.4978, 0.4988, 0.6226], ["Ga", 0.6647, 0.8347, 0.6228], ["Ga", 0.5024, 0.0013, 0.6261], ["Ga", 0.6636, 0.3333, 0.6235], ["Ga", 0.835, 0.6639, 0.6235], ["Ga", 0.8319, 0.1692, 0.625], ["N", 0.1661, 0.6678, 0.6106], ["N", 0.3341, 0.9987, 0.611], ["N", 0.1661, 0.1682, 0.6094], ["N", 0.3311, 0.501, 0.6101], ["N", 0.4995, 0.8346, 0.6096], ["N", 0.495, 0.3312, 0.6092], ["N", 0.6682, 0.6674, 0.61], ["N", 0.8324, 0.0018, 0.6092], ["N", 0.6661, 0.1664, 0.61], ["N", 0.8341, 0.4986, 0.6098], ["N", 0.0028, 0.8333, 0.6101], ["N", 0.9995, 0.3331, 0.6106], ["Ga", 0.1667, 0.6666, 0.5673], ["Ga", 0.3337, 0.9994, 0.5674], ["Ga", 0.1692, 0.1695, 0.5656], ["Ga", 0.3329, 0.5008, 0.5668], ["Ga", 0.4989, 0.8334, 0.5667], ["Ga", 0.4996, 0.333, 0.5663], ["Ga", 0.6669, 0.6666, 0.5665], ["Ga", 0.8311, 0.0006, 0.5653], ["Ga", 0.6661, 0.1662, 0.5669], ["Ga", 0.8338, 0.4991, 0.5666], ["Ga", 0.001, 0.831, 0.5657], ["Ga", 0.9999, 0.3337, 0.5671], ["N", 0.0, 0.5, 0.5524], ["N", 0.1667, 0.8333, 0.5524], ["N", 0.0, 0.0, 0.5524], ["N", 0.1667, 0.3333, 0.5524], ["N", 0.3333, 0.6667, 0.5524], ["N", 0.3333, 0.1667, 0.5524], ["N", 0.5, 0.5, 0.5524], ["N", 0.6667, 0.8333, 0.5524], ["N", 0.5, 0.0, 0.5524], ["N", 0.6667, 0.3333, 0.5524], ["N", 0.8333, 0.6667, 0.5524], ["N", 0.8333, 0.1667, 0.5524], ["Ga", 0.0, 0.5, 0.5088], ["Ga", 0.1667, 0.8333, 0.5088], ["Ga", 0.0, 0.0, 0.5088], ["Ga", 0.1667, 0.3333, 0.5088], ["Ga", 0.3333, 0.6667, 0.5088], ["Ga", 0.3333, 0.1667, 0.5088], ["Ga", 0.5, 0.5, 0.5088], ["Ga", 0.6667, 0.8333, 0.5088], ["Ga", 0.5, 0.0, 0.5088], ["Ga", 0.6667, 0.3333, 0.5088], ["Ga", 0.8333, 0.6667, 0.5088], ["Ga", 0.8333, 0.1667, 0.5088], ["N", 0.1667, 0.6667, 0.4946], ["N", 0.3333, 1.0, 0.4946], ["N", 0.1667, 0.1667, 0.4946], ["N", 0.3333, 0.5, 0.4946], ["N", 0.5, 0.8333, 0.4946], ["N", 0.5, 0.3333, 0.4946], ["N", 0.6667, 0.6667, 0.4946], ["N", 0.8333, 1.0, 0.4946], ["N", 0.6667, 0.1667, 0.4946], ["N", 0.8333, 0.5, 0.4946], ["N", 0.0, 0.8333, 0.4946], ["N", 1.0, 0.3333, 0.4946], ["Ga", 0.1667, 0.6667, 0.451], ["Ga", 0.3333, 1.0, 0.451], ["Ga", 0.1667, 0.1667, 0.451], ["Ga", 0.3333, 0.5, 0.451], ["Ga", 0.5, 0.8333, 0.451], ["Ga", 0.5, 0.3333, 0.451], ["Ga", 0.6667, 0.6667, 0.451], ["Ga", 0.8333, 1.0, 0.451], ["Ga", 0.6667, 0.1667, 0.451], ["Ga", 0.8333, 0.5, 0.451], ["Ga", 0.0, 0.8333, 0.451], ["Ga", 1.0, 0.3333, 0.451], ["N", 0.0, 0.5, 0.4368], ["N", 0.1667, 0.8333, 0.4368], ["N", 0.0, 0.0, 0.4368], ["N", 0.1667, 0.3333, 0.4368], ["N", 0.3333, 0.6667, 0.4368], ["N", 0.3333, 0.1667, 0.4368], ["N", 0.5, 0.5, 0.4368], ["N", 0.6667, 0.8333, 0.4368], ["N", 0.5, 0.0, 0.4368], ["N", 0.6667, 0.3333, 0.4368], ["N", 0.8333, 0.6667, 0.4368], ["N", 0.8333, 0.1667, 0.4368], ["Ga", 0.0, 0.5, 0.3932], ["Ga", 0.1667, 0.8333, 0.3932], ["Ga", 0.0, 0.0, 0.3932], ["Ga", 0.1667, 0.3333, 0.3932], ["Ga", 0.3333, 0.6667, 0.3932], ["Ga", 0.3333, 0.1667, 0.3932], ["Ga", 0.5, 0.5, 0.3932], ["Ga", 0.6667, 0.8333, 0.3932], ["Ga", 0.5, 0.0, 0.3932], ["Ga", 0.6667, 0.3333, 0.3932], ["Ga", 0.8333, 0.6667, 0.3932], ["Ga", 0.8333, 0.1667, 0.3932], ["N", 0.1667, 0.6667, 0.379], ["N", 0.3333, 1.0, 0.379], ["N", 0.1667, 0.1667, 0.379], ["N", 0.3333, 0.5, 0.379], ["N", 0.5, 0.8333, 0.379], ["N", 0.5, 0.3333, 0.379], ["N", 0.6667, 0.6667, 0.379], ["N", 0.8333, 1.0, 0.379], ["N", 0.6667, 0.1667, 0.379], ["N", 0.8333, 0.5, 0.379], ["N", 0.0, 0.8333, 0.379], ["N", 1.0, 0.3333, 0.379], ["H", 0.3333, 1.0, 0.3563], ["H", 0.1667, 0.1667, 0.3563], ["H", 0.3333, 0.5, 0.3563], ["H", 0.5, 0.8333, 0.3563], ["H", 0.6667, 0.6667, 0.3563], ["H", 0.6667, 0.1667, 0.3563], ["H", 0.8333, 0.5, 0.3563], ["H", 0.0, 0.8333, 0.3563], ["H", 1.0, 0.3333, 0.3563], ["Ga", 0.0018, 0.5035, 0.0001], ["Ga", 0.1624, 0.836, 0.9992], ["Ga", 0.9974, 0.0015, 0.9985], ["Ga", 0.1664, 0.3363, 0.9992], ["Ga", 0.3332, 0.6755, 0.9986], ["Ga", 0.3286, 0.1686, 0.0002], ["Ga", 0.4964, 0.4996, 0.9997], ["Ga", 0.6655, 0.8338, 0.0006], ["Ga", 0.5018, 0.004, 0.0027], ["Ga", 0.6644, 0.3345, 0.0008], ["Ga", 0.8329, 0.6685, 0.0003], ["Ga", 0.8368, 0.1728, 0.002], ["N", 0.1662, 0.6715, 0.0139], ["N", 0.3313, 0.0021, 0.0139], ["N", 0.162, 0.1687, 0.0142], ["N", 0.3317, 0.5052, 0.0131], ["N", 0.5002, 0.8348, 0.015], ["N", 0.4969, 0.3346, 0.0146], ["N", 0.6647, 0.6662, 0.0139], ["N", 0.8322, 0.0013, 0.0142], ["N", 0.6686, 0.1712, 0.0154], ["N", 0.8334, 0.5024, 0.0142], ["N", 0.9973, 0.8357, 0.0141], ["N", 0.0031, 0.3383, 0.0149], ["Ga", 0.167, 0.6675, 0.0574], ["Ga", 0.3324, 0.0001, 0.0577], ["Ga", 0.1657, 0.1669, 0.0575], ["Ga", 0.333, 0.5007, 0.0571], ["Ga", 0.4998, 0.8327, 0.0581], ["Ga", 0.4995, 0.3335, 0.0578], ["Ga", 0.6664, 0.6664, 0.0577], ["Ga", 0.8337, 0.9999, 0.0577], ["Ga", 0.6672, 0.1676, 0.0585], ["Ga", 0.8337, 0.5004, 0.0577], ["Ga", 1.0, 0.8339, 0.0576], ["Ga", 0.0011, 0.3343, 0.058], ["N", 0.0, 0.5, 0.072], ["N", 0.1667, 0.8333, 0.072], ["N", 0.0, 0.0, 0.072], ["N", 0.1667, 0.3333, 0.072], ["N", 0.3333, 0.6667, 0.072], ["N", 0.3333, 0.1667, 0.072], ["N", 0.5, 0.5, 0.072], ["N", 0.6667, 0.8333, 0.072], ["N", 0.5, 0.0, 0.072], ["N", 0.6667, 0.3333, 0.072], ["N", 0.8333, 0.6667, 0.072], ["N", 0.8333, 0.1667, 0.072], ["Ga", 0.0, 0.5, 0.1156], ["Ga", 0.1667, 0.8333, 0.1156], ["Ga", 0.0, 0.0, 0.1156], ["Ga", 0.1667, 0.3333, 0.1156], ["Ga", 0.3333, 0.6667, 0.1156], ["Ga", 0.3333, 0.1667, 0.1156], ["Ga", 0.5, 0.5, 0.1156], ["Ga", 0.6667, 0.8333, 0.1156], ["Ga", 0.5, 0.0, 0.1156], ["Ga", 0.6667, 0.3333, 0.1156], ["Ga", 0.8333, 0.6667, 0.1156], ["Ga", 0.8333, 0.1667, 0.1156], ["N", 0.1667, 0.6667, 0.1298], ["N", 0.3333, 1.0, 0.1298], ["N", 0.1667, 0.1667, 0.1298], ["N", 0.3333, 0.5, 0.1298], ["N", 0.5, 0.8333, 0.1298], ["N", 0.5, 0.3333, 0.1298], ["N", 0.6667, 0.6667, 0.1298], ["N", 0.8333, 1.0, 0.1298], ["N", 0.6667, 0.1667, 0.1298], ["N", 0.8333, 0.5, 0.1298], ["N", 0.0, 0.8333, 0.1298], ["N", 1.0, 0.3333, 0.1298], ["Ga", 0.1667, 0.6667, 0.1734], ["Ga", 0.3333, 1.0, 0.1734], ["Ga", 0.1667, 0.1667, 0.1734], ["Ga", 0.3333, 0.5, 0.1734], ["Ga", 0.5, 0.8333, 0.1734], ["Ga", 0.5, 0.3333, 0.1734], ["Ga", 0.6667, 0.6667, 0.1734], ["Ga", 0.8333, 1.0, 0.1734], ["Ga", 0.6667, 0.1667, 0.1734], ["Ga", 0.8333, 0.5, 0.1734], ["Ga", 0.0, 0.8333, 0.1734], ["Ga", 1.0, 0.3333, 0.1734], ["N", 0.0, 0.5, 0.1876], ["N", 0.1667, 0.8333, 0.1876], ["N", 0.0, 0.0, 0.1876], ["N", 0.1667, 0.3333, 0.1876], ["N", 0.3333, 0.6667, 0.1876], ["N", 0.3333, 0.1667, 0.1876], ["N", 0.5, 0.5, 0.1876], ["N", 0.6667, 0.8333, 0.1876], ["N", 0.5, 0.0, 0.1876], ["N", 0.6667, 0.3333, 0.1876], ["N", 0.8333, 0.6667, 0.1876], ["N", 0.8333, 0.1667, 0.1876], ["Ga", 0.0, 0.5, 0.2312], ["Ga", 0.1667, 0.8333, 0.2312], ["Ga", 0.0, 0.0, 0.2312], ["Ga", 0.1667, 0.3333, 0.2312], ["Ga", 0.3333, 0.6667, 0.2312], ["Ga", 0.3333, 0.1667, 0.2312], ["Ga", 0.5, 0.5, 0.2312], ["Ga", 0.6667, 0.8333, 0.2312], ["Ga", 0.5, 0.0, 0.2312], ["Ga", 0.6667, 0.3333, 0.2312], ["Ga", 0.8333, 0.6667, 0.2312], ["Ga", 0.8333, 0.1667, 0.2312], ["N", 0.1667, 0.6667, 0.2454], ["N", 0.3333, 1.0, 0.2454], ["N", 0.1667, 0.1667, 0.2454], ["N", 0.3333, 0.5, 0.2454], ["N", 0.5, 0.8333, 0.2454], ["N", 0.5, 0.3333, 0.2454], ["N", 0.6667, 0.6667, 0.2454], ["N", 0.8333, 1.0, 0.2454], ["N", 0.6667, 0.1667, 0.2454], ["N", 0.8333, 0.5, 0.2454], ["N", 0.0, 0.8333, 0.2454], ["N", 1.0, 0.3333, 0.2454], ["H", 0.3333, 1.0, 0.2681], ["H", 0.1667, 0.1667, 0.2681], ["H", 0.3333, 0.5, 0.2681], ["H", 0.5, 0.8333, 0.2681], ["H", 0.6667, 0.6667, 0.2681], ["H", 0.6667, 0.1667, 0.2681], ["H", 0.8333, 0.5, 0.2681], ["H", 0.0, 0.8333, 0.2681], ["H", 1.0, 0.3333, 0.2681], ["O", 0.3335, 0.3471, 0.903], ["O", 0.5735, 0.3366, 0.7869], ["Sc", 0.9399, 0.6848, 0.8072], ["Lu", 0.1681, 0.9967, 0.6974], ["Lu", 0.6749, 0.6736, 0.6826], ["Lu", 0.3489, 0.8456, 0.697], ["O", 0.8281, 0.4707, 0.7237], ["O", 0.4665, 0.0152, 0.7786], ["Lu", 0.6778, 0.8459, 0.8804], ["Lu", 0.7301, 0.3517, 0.8199], ["Lu", 0.9873, 0.6479, 0.6959], ["O", 0.5809, 0.6986, 0.8459], ["O", 0.3345, 0.6984, 0.9575], ["O", 0.7944, 0.7057, 0.7822], ["O", 0.8296, 0.1521, 0.6657], ["O", 0.326, 0.0405, 0.841], ["O", 0.8698, 0.5028, 0.7825], ["O", 0.0324, 0.3466, 0.7243], ["O", 0.3409, 0.4461, 0.8445], ["Lu", 0.3991, 0.6301, 0.8186], ["Lu", 0.3993, 0.3294, 0.8125], ["O", 0.2841, 0.2028, 0.7759], ["O", 0.4996, 0.5067, 0.6637], ["Lu", 0.6489, 0.0175, 0.7633], ["Lu", 0.1275, 0.6304, 0.8734], ["Lu", 0.1839, 0.5129, 0.6918], ["O", 0.9742, 0.6566, 0.9008], ["O", 0.6699, 0.8357, 0.9586], ["O", 0.8018, 0.783, 0.903], ["O", 0.0015, 0.9975, 0.9576], ["O", 0.7869, 0.2204, 0.787], ["O", 0.3017, 0.8201, 0.89], ["Lu", 0.8122, 0.1883, 0.8759], ["Lu", 0.7012, 0.5054, 0.7561], ["Lu", 0.427, 0.1592, 0.7547], ["O", 0.8422, 0.9935, 0.7805], ["O", 0.8333, 0.9936, 0.7154], ["O", 0.5309, 0.3361, 0.7231], ["Lu", 0.3683, 0.3348, 0.691], ["Lu", 0.1514, 0.1598, 0.9304], ["O", 0.5192, 0.0028, 0.962], ["O", 0.2632, 0.7039, 0.8305], ["O", 0.9946, 0.4907, 0.9593], ["O", 0.2972, 0.1533, 0.6643], ["O", 0.1258, 0.1694, 0.8338], ["Sc", 0.6785, 0.3009, 0.702], ["Sc", 0.9911, 0.3341, 0.9341], ["O", 0.6498, 0.4945, 0.9073], ["O", 0.639, 0.9989, 0.8997], ["Lu", 0.4618, 0.0346, 0.8742], ["O", 0.5497, 0.7911, 0.7871], ["O", 0.6486, 0.1869, 0.8514], ["O", 0.3372, 0.4845, 0.7206], ["Sc", 0.9261, 0.3759, 0.7595], ["Sc", 0.6825, 0.0129, 0.9436], ["O", 0.5137, 0.6541, 0.9048], ["Lu", 0.4878, 0.2984, 0.9321], ["O", 0.6766, 0.843, 0.6636], ["O", 0.1643, 0.3443, 0.9569], ["O", 0.6676, 0.6686, 0.7303], ["Sc", 0.4932, 0.4971, 0.8755], ["Lu", 0.3285, 0.5331, 0.9327], ["Sc", 0.6711, 0.9922, 0.6907], ["O", 0.1128, 0.0015, 0.8962], ["Lu", 0.7433, 0.8298, 0.8135], ["O", 0.1115, 0.8619, 0.8037], ["O", 0.1673, 0.4928, 0.8992], ["O", 0.8913, 0.7932, 0.8404], ["Lu", 0.8636, 0.8662, 0.7457], ["Sc", 0.6596, 0.665, 0.9367], ["O", 0.0707, 0.3515, 0.7823], ["O", 0.3155, 0.1826, 0.96], ["O", 0.3341, 0.6811, 0.6659], ["O", 0.3949, 0.4934, 0.7828], ["Lu", 0.108, 0.9831, 0.8484], ["O", 0.6794, 0.1433, 0.7239], ["O", 0.9915, 0.8267, 0.719], ["O", 0.6578, 0.3413, 0.9602], ["O", 0.0106, 0.5038, 0.6663], ["O", 0.1685, 0.3293, 0.6662], ["O", 0.1647, 0.8358, 0.668], ["O", 0.6008, 0.4443, 0.8451], ["Lu", 0.2115, 0.3297, 0.7545], ["O", 0.5233, 0.8494, 0.7236], ["O", 0.7944, 0.0014, 0.8455], ["O", 0.9128, 0.5518, 0.842], ["O", 0.4914, 0.5042, 0.9581], ["Lu", 0.1497, 0.3183, 0.8696], ["O", 0.1562, 0.8417, 0.958], ["Lu", 0.8311, 0.49, 0.9348], ["Lu", 0.947, 0.1788, 0.8111], ["Lu", 0.8052, 0.6167, 0.8712], ["O", 0.9793, 0.3187, 0.847], ["O", 0.4343, 0.1046, 0.9129], ["Lu", 0.9977, 0.838, 0.9284], ["O", 0.8468, 0.3414, 0.908], ["O", 0.8456, 0.1764, 0.9607], ["O", 0.5135, 0.992, 0.6667], ["O", 0.844, 0.6708, 0.6643], ["O", 0.9991, 0.1957, 0.9039], ["O", 0.1728, 0.667, 0.7175], ["O", 0.6429, 0.3323, 0.6629], ["Lu", 0.4836, 0.6624, 0.7465], ["Lu", 0.9916, 0.1855, 0.6963], ["O", 0.3301, 0.0088, 0.7203], ["Lu", 0.3079, 0.8945, 0.8089], ["Lu", 0.336, 0.8822, 0.9356], ["O", 0.8289, 0.6689, 0.9581], ["O", 0.1693, 0.179, 0.7169]]}, "structure_after_r2scan": {"lattice_angstrom": [[9.567, 5.524, 0.0], [-9.567, 5.524, 0.0], [0.0, 0.0, 44.934]], "sites_fractional": [["Ga", 0.0029, 0.4998, 0.6258], ["Ga", 0.1725, 0.833, 0.6268], ["Ga", 0.0011, 0.9999, 0.6155], ["Ga", 0.169, 0.3343, 0.6248], ["Ga", 0.3373, 0.6703, 0.6253], ["Ga", 0.3342, 0.1636, 0.6246], ["Ga", 0.5002, 0.499, 0.623], ["Ga", 0.6664, 0.8341, 0.6227], ["Ga", 0.5064, 0.0022, 0.6268], ["Ga", 0.6663, 0.334, 0.6241], ["Ga", 0.8383, 0.6643, 0.624], ["Ga", 0.8348, 0.1696, 0.6253], ["N", 0.1685, 0.6678, 0.6106], ["N", 0.3375, 0.9987, 0.6113], ["N", 0.1686, 0.168, 0.6093], ["N", 0.334, 0.5014, 0.6102], ["N", 0.5018, 0.8356, 0.6097], ["N", 0.4975, 0.3313, 0.6095], ["N", 0.6709, 0.6672, 0.6101], ["N", 0.8345, 0.0019, 0.6093], ["N", 0.669, 0.1674, 0.6104], ["N", 0.8366, 0.499, 0.61], ["N", 0.0055, 0.8337, 0.6103], ["N", 0.0021, 0.333, 0.6106], ["Ga", 0.1669, 0.6666, 0.5674], ["Ga", 0.3344, 0.9993, 0.5676], ["Ga", 0.1693, 0.1695, 0.5657], ["Ga", 0.3333, 0.5009, 0.5669], ["Ga", 0.499, 0.8338, 0.5668], ["Ga", 0.4999, 0.333, 0.5666], ["Ga", 0.6671, 0.6664, 0.5667], ["Ga", 0.8315, 0.0008, 0.5656], ["Ga", 0.6662, 0.1662, 0.5672], ["Ga", 0.834, 0.4991, 0.5669], ["Ga", 0.0012, 0.831, 0.566], ["Ga", 0.0001, 0.3337, 0.5672], ["N", 0.0, 0.5, 0.5524], ["N", 0.1667, 0.8333, 0.5524], ["N", 0.0, 0.0, 0.5524], ["N", 0.1667, 0.3333, 0.5524], ["N", 0.3333, 0.6667, 0.5524], ["N", 0.3333, 0.1667, 0.5524], ["N", 0.5, 0.5, 0.5524], ["N", 0.6667, 0.8333, 0.5524], ["N", 0.5, 0.0, 0.5524], ["N", 0.6667, 0.3333, 0.5524], ["N", 0.8333, 0.6667, 0.5524], ["N", 0.8333, 0.1667, 0.5524], ["Ga", 0.0, 0.5, 0.5088], ["Ga", 0.1667, 0.8333, 0.5088], ["Ga", 0.0, 0.0, 0.5088], ["Ga", 0.1667, 0.3333, 0.5088], ["Ga", 0.3333, 0.6667, 0.5088], ["Ga", 0.3333, 0.1667, 0.5088], ["Ga", 0.5, 0.5, 0.5088], ["Ga", 0.6667, 0.8333, 0.5088], ["Ga", 0.5, 0.0, 0.5088], ["Ga", 0.6667, 0.3333, 0.5088], ["Ga", 0.8333, 0.6667, 0.5088], ["Ga", 0.8333, 0.1667, 0.5088], ["N", 0.1667, 0.6667, 0.4946], ["N", 0.3333, 1.0, 0.4946], ["N", 0.1667, 0.1667, 0.4946], ["N", 0.3333, 0.5, 0.4946], ["N", 0.5, 0.8333, 0.4946], ["N", 0.5, 0.3333, 0.4946], ["N", 0.6667, 0.6667, 0.4946], ["N", 0.8333, 1.0, 0.4946], ["N", 0.6667, 0.1667, 0.4946], ["N", 0.8333, 0.5, 0.4946], ["N", 0.0, 0.8333, 0.4946], ["N", 1.0, 0.3333, 0.4946], ["Ga", 0.1667, 0.6667, 0.451], ["Ga", 0.3333, 1.0, 0.451], ["Ga", 0.1667, 0.1667, 0.451], ["Ga", 0.3333, 0.5, 0.451], ["Ga", 0.5, 0.8333, 0.451], ["Ga", 0.5, 0.3333, 0.451], ["Ga", 0.6667, 0.6667, 0.451], ["Ga", 0.8333, 1.0, 0.451], ["Ga", 0.6667, 0.1667, 0.451], ["Ga", 0.8333, 0.5, 0.451], ["Ga", 0.0, 0.8333, 0.451], ["Ga", 1.0, 0.3333, 0.451], ["N", 0.0, 0.5, 0.4368], ["N", 0.1667, 0.8333, 0.4368], ["N", 0.0, 0.0, 0.4368], ["N", 0.1667, 0.3333, 0.4368], ["N", 0.3333, 0.6667, 0.4368], ["N", 0.3333, 0.1667, 0.4368], ["N", 0.5, 0.5, 0.4368], ["N", 0.6667, 0.8333, 0.4368], ["N", 0.5, 0.0, 0.4368], ["N", 0.6667, 0.3333, 0.4368], ["N", 0.8333, 0.6667, 0.4368], ["N", 0.8333, 0.1667, 0.4368], ["Ga", 0.0, 0.5, 0.3932], ["Ga", 0.1667, 0.8333, 0.3932], ["Ga", 0.0, 0.0, 0.3932], ["Ga", 0.1667, 0.3333, 0.3932], ["Ga", 0.3333, 0.6667, 0.3932], ["Ga", 0.3333, 0.1667, 0.3932], ["Ga", 0.5, 0.5, 0.3932], ["Ga", 0.6667, 0.8333, 0.3932], ["Ga", 0.5, 0.0, 0.3932], ["Ga", 0.6667, 0.3333, 0.3932], ["Ga", 0.8333, 0.6667, 0.3932], ["Ga", 0.8333, 0.1667, 0.3932], ["N", 0.1667, 0.6667, 0.379], ["N", 0.3333, 1.0, 0.379], ["N", 0.1667, 0.1667, 0.379], ["N", 0.3333, 0.5, 0.379], ["N", 0.5, 0.8333, 0.379], ["N", 0.5, 0.3333, 0.379], ["N", 0.6667, 0.6667, 0.379], ["N", 0.8333, 1.0, 0.379], ["N", 0.6667, 0.1667, 0.379], ["N", 0.8333, 0.5, 0.379], ["N", 0.0, 0.8333, 0.379], ["N", 1.0, 0.3333, 0.379], ["H", 0.3333, 1.0, 0.3563], ["H", 0.1667, 0.1667, 0.3563], ["H", 0.3333, 0.5, 0.3563], ["H", 0.5, 0.8333, 0.3563], ["H", 0.6667, 0.6667, 0.3563], ["H", 0.6667, 0.1667, 0.3563], ["H", 0.8333, 0.5, 0.3563], ["H", 0.0, 0.8333, 0.3563], ["H", 1.0, 0.3333, 0.3563], ["Ga", 0.0002, 0.5002, 0.0002], ["Ga", 0.1617, 0.833, 0.9994], ["Ga", 0.9963, 0.9981, 0.9986], ["Ga", 0.1651, 0.3331, 0.9994], ["Ga", 0.3323, 0.6718, 0.999], ["Ga", 0.3279, 0.1661, 0.0003], ["Ga", 0.4954, 0.4967, 0.9998], ["Ga", 0.6645, 0.8308, 0.0006], ["Ga", 0.5017, 0.0014, 0.0027], ["Ga", 0.6633, 0.3321, 0.0009], ["Ga", 0.8322, 0.6656, 0.0003], ["Ga", 0.8359, 0.1697, 0.0021], ["N", 0.1652, 0.6684, 0.014], ["N", 0.3312, 0.9996, 0.0139], ["N", 0.161, 0.1657, 0.0142], ["N", 0.3308, 0.5021, 0.0132], ["N", 0.4995, 0.8321, 0.0151], ["N", 0.4961, 0.3322, 0.0147], ["N", 0.6641, 0.6637, 0.0139], ["N", 0.8313, 0.9984, 0.0143], ["N", 0.6681, 0.169, 0.0153], ["N", 0.8325, 0.4998, 0.0143], ["N", 0.9968, 0.8329, 0.0142], ["N", 0.0022, 0.3355, 0.015], ["Ga", 0.1667, 0.6671, 0.0574], ["Ga", 0.3325, 0.9999, 0.0576], ["Ga", 0.1654, 0.1666, 0.0574], ["Ga", 0.3328, 0.5004, 0.0571], ["Ga", 0.4998, 0.8325, 0.0581], ["Ga", 0.4994, 0.3333, 0.0578], ["Ga", 0.6664, 0.6661, 0.0576], ["Ga", 0.8335, 0.9995, 0.0576], ["Ga", 0.6671, 0.1674, 0.0584], ["Ga", 0.8335, 0.5002, 0.0576], ["Ga", 0.9997, 0.8336, 0.0575], ["Ga", 0.001, 0.3341, 0.058], ["N", 0.0, 0.5, 0.072], ["N", 0.1667, 0.8333, 0.072], ["N", 0.0, 0.0, 0.072], ["N", 0.1667, 0.3333, 0.072], ["N", 0.3333, 0.6667, 0.072], ["N", 0.3333, 0.1667, 0.072], ["N", 0.5, 0.5, 0.072], ["N", 0.6667, 0.8333, 0.072], ["N", 0.5, 0.0, 0.072], ["N", 0.6667, 0.3333, 0.072], ["N", 0.8333, 0.6667, 0.072], ["N", 0.8333, 0.1667, 0.072], ["Ga", 0.0, 0.5, 0.1156], ["Ga", 0.1667, 0.8333, 0.1156], ["Ga", 0.0, 0.0, 0.1156], ["Ga", 0.1667, 0.3333, 0.1156], ["Ga", 0.3333, 0.6667, 0.1156], ["Ga", 0.3333, 0.1667, 0.1156], ["Ga", 0.5, 0.5, 0.1156], ["Ga", 0.6667, 0.8333, 0.1156], ["Ga", 0.5, 0.0, 0.1156], ["Ga", 0.6667, 0.3333, 0.1156], ["Ga", 0.8333, 0.6667, 0.1156], ["Ga", 0.8333, 0.1667, 0.1156], ["N", 0.1667, 0.6667, 0.1298], ["N", 0.3333, 1.0, 0.1298], ["N", 0.1667, 0.1667, 0.1298], ["N", 0.3333, 0.5, 0.1298], ["N", 0.5, 0.8333, 0.1298], ["N", 0.5, 0.3333, 0.1298], ["N", 0.6667, 0.6667, 0.1298], ["N", 0.8333, 1.0, 0.1298], ["N", 0.6667, 0.1667, 0.1298], ["N", 0.8333, 0.5, 0.1298], ["N", 0.0, 0.8333, 0.1298], ["N", 1.0, 0.3333, 0.1298], ["Ga", 0.1667, 0.6667, 0.1734], ["Ga", 0.3333, 1.0, 0.1734], ["Ga", 0.1667, 0.1667, 0.1734], ["Ga", 0.3333, 0.5, 0.1734], ["Ga", 0.5, 0.8333, 0.1734], ["Ga", 0.5, 0.3333, 0.1734], ["Ga", 0.6667, 0.6667, 0.1734], ["Ga", 0.8333, 1.0, 0.1734], ["Ga", 0.6667, 0.1667, 0.1734], ["Ga", 0.8333, 0.5, 0.1734], ["Ga", 0.0, 0.8333, 0.1734], ["Ga", 1.0, 0.3333, 0.1734], ["N", 0.0, 0.5, 0.1876], ["N", 0.1667, 0.8333, 0.1876], ["N", 0.0, 0.0, 0.1876], ["N", 0.1667, 0.3333, 0.1876], ["N", 0.3333, 0.6667, 0.1876], ["N", 0.3333, 0.1667, 0.1876], ["N", 0.5, 0.5, 0.1876], ["N", 0.6667, 0.8333, 0.1876], ["N", 0.5, 0.0, 0.1876], ["N", 0.6667, 0.3333, 0.1876], ["N", 0.8333, 0.6667, 0.1876], ["N", 0.8333, 0.1667, 0.1876], ["Ga", 0.0, 0.5, 0.2312], ["Ga", 0.1667, 0.8333, 0.2312], ["Ga", 0.0, 0.0, 0.2312], ["Ga", 0.1667, 0.3333, 0.2312], ["Ga", 0.3333, 0.6667, 0.2312], ["Ga", 0.3333, 0.1667, 0.2312], ["Ga", 0.5, 0.5, 0.2312], ["Ga", 0.6667, 0.8333, 0.2312], ["Ga", 0.5, 0.0, 0.2312], ["Ga", 0.6667, 0.3333, 0.2312], ["Ga", 0.8333, 0.6667, 0.2312], ["Ga", 0.8333, 0.1667, 0.2312], ["N", 0.1667, 0.6667, 0.2454], ["N", 0.3333, 1.0, 0.2454], ["N", 0.1667, 0.1667, 0.2454], ["N", 0.3333, 0.5, 0.2454], ["N", 0.5, 0.8333, 0.2454], ["N", 0.5, 0.3333, 0.2454], ["N", 0.6667, 0.6667, 0.2454], ["N", 0.8333, 1.0, 0.2454], ["N", 0.6667, 0.1667, 0.2454], ["N", 0.8333, 0.5, 0.2454], ["N", 0.0, 0.8333, 0.2454], ["N", 1.0, 0.3333, 0.2454], ["H", 0.3333, 1.0, 0.2681], ["H", 0.1667, 0.1667, 0.2681], ["H", 0.3333, 0.5, 0.2681], ["H", 0.5, 0.8333, 0.2681], ["H", 0.6667, 0.6667, 0.2681], ["H", 0.6667, 0.1667, 0.2681], ["H", 0.8333, 0.5, 0.2681], ["H", 0.0, 0.8333, 0.2681], ["H", 1.0, 0.3333, 0.2681], ["O", 0.3301, 0.3382, 0.9032], ["O", 0.575, 0.3323, 0.7869], ["Sc", 0.9403, 0.6726, 0.8065], ["Lu", 0.1719, 0.9927, 0.6978], ["Lu", 0.6807, 0.6752, 0.6828], ["Lu", 0.3564, 0.8445, 0.697], ["O", 0.8308, 0.4631, 0.7229], ["O", 0.466, 0.0137, 0.779], ["Lu", 0.6737, 0.8359, 0.8804], ["Lu", 0.7301, 0.3416, 0.82], ["Lu", 0.9922, 0.6435, 0.6965], ["O", 0.5798, 0.6879, 0.8458], ["O", 0.3328, 0.6903, 0.9579], ["O", 0.7948, 0.6951, 0.7823], ["O", 0.8349, 0.1533, 0.666], ["O", 0.3203, 0.0257, 0.842], ["O", 0.8703, 0.4899, 0.7817], ["O", 0.0396, 0.3431, 0.7239], ["O", 0.3383, 0.4379, 0.8447], ["Lu", 0.3965, 0.6233, 0.819], ["Lu", 0.403, 0.3285, 0.8125], ["O", 0.2829, 0.1987, 0.7768], ["O", 0.5057, 0.5067, 0.664], ["Lu", 0.6461, 0.0098, 0.7649], ["Lu", 0.1236, 0.621, 0.8735], ["Lu", 0.1911, 0.5111, 0.6917], ["O", 0.9704, 0.6468, 0.9007], ["O", 0.6681, 0.8293, 0.9588], ["O", 0.7993, 0.7747, 0.9029], ["O", 1.0, 0.9891, 0.9578], ["O", 0.7817, 0.2079, 0.7889], ["O", 0.2978, 0.8088, 0.8909], ["Lu", 0.809, 0.1775, 0.8759], ["Lu", 0.7045, 0.4971, 0.7555], ["Lu", 0.4244, 0.1555, 0.7552], ["O", 0.8383, 0.983, 0.78], ["O", 0.8467, 0.9805, 0.7119], ["O", 0.5362, 0.3275, 0.7233], ["Lu", 0.3781, 0.3327, 0.6913], ["Lu", 0.1476, 0.1516, 0.9304], ["O", 0.5196, 0.9962, 0.9621], ["O", 0.2604, 0.6967, 0.8311], ["O", 0.9887, 0.4822, 0.9596], ["O", 0.3004, 0.1507, 0.6644], ["O", 0.1199, 0.1572, 0.8349], ["Sc", 0.6829, 0.2912, 0.7016], ["Sc", 0.9891, 0.3271, 0.9343], ["O", 0.6463, 0.4872, 0.9073], ["O", 0.6347, 0.9884, 0.8999], ["Lu", 0.459, 0.0231, 0.8748], ["O", 0.546, 0.7855, 0.7879], ["O", 0.645, 0.1771, 0.8516], ["O", 0.3444, 0.4827, 0.7205], ["Sc", 0.914, 0.3531, 0.7581], ["Sc", 0.6831, 0.0072, 0.9436], ["O", 0.5105, 0.6451, 0.9047], ["Lu", 0.484, 0.2899, 0.9318], ["O", 0.6759, 0.8402, 0.6633], ["O", 0.1624, 0.3386, 0.9572], ["O", 0.6703, 0.6636, 0.7306], ["Sc", 0.4903, 0.4871, 0.8759], ["Lu", 0.3258, 0.5258, 0.9326], ["Sc", 0.6817, 0.9905, 0.6912], ["O", 0.1108, 0.9925, 0.8967], ["Lu", 0.7423, 0.8192, 0.8133], ["O", 0.1098, 0.8516, 0.8031], ["O", 0.1618, 0.4828, 0.8996], ["O", 0.8909, 0.7831, 0.84], ["Lu", 0.8668, 0.8577, 0.7453], ["Sc", 0.6572, 0.6579, 0.9369], ["O", 0.0625, 0.335, 0.7815], ["O", 0.3139, 0.1784, 0.9602], ["O", 0.3409, 0.6814, 0.6657], ["O", 0.3941, 0.4897, 0.7828], ["Lu", 0.104, 0.9716, 0.8491], ["O", 0.7104, 0.1509, 0.7263], ["O", 0.0021, 0.8203, 0.7208], ["O", 0.6534, 0.3363, 0.9604], ["O", 0.0172, 0.5032, 0.6662], ["O", 0.1747, 0.3277, 0.666], ["O", 0.1706, 0.8336, 0.6682], ["O", 0.5991, 0.4356, 0.8453], ["Lu", 0.2124, 0.3269, 0.7543], ["O", 0.5328, 0.8518, 0.7242], ["O", 0.7911, 0.9904, 0.8453], ["O", 0.9105, 0.5414, 0.8419], ["O", 0.4886, 0.4991, 0.9583], ["Lu", 0.1464, 0.3095, 0.8696], ["O", 0.1549, 0.8353, 0.9582], ["Lu", 0.8269, 0.4806, 0.9344], ["Lu", 0.9447, 0.167, 0.8113], ["Lu", 0.8015, 0.6075, 0.8705], ["O", 0.9756, 0.3081, 0.8472], ["O", 0.4316, 0.095, 0.9134], ["Lu", 0.9949, 0.8283, 0.9283], ["O", 0.8398, 0.3278, 0.9086], ["O", 0.8453, 0.1692, 0.9611], ["O", 0.5246, 0.9979, 0.6677], ["O", 0.851, 0.6731, 0.6648], ["O", 0.9953, 0.1869, 0.9042], ["O", 0.1812, 0.6662, 0.7173], ["O", 0.6494, 0.3363, 0.6635], ["Lu", 0.4872, 0.6595, 0.7466], ["Lu", 0.0003, 0.183, 0.6957], ["O", 0.337, 0.007, 0.7201], ["Lu", 0.306, 0.8865, 0.8089], ["Lu", 0.3346, 0.8737, 0.9362], ["O", 0.8264, 0.6616, 0.9583], ["O", 0.1785, 0.1777, 0.717]]}, "definitions": "The barrier for holes is the channel's valence edge less the insulator's, and that for electrons is the insulator's conduction edge less the channel's. By our own rule, the glass's valence edge passes over one filled level for every 20 anions, which in oxides usually puts it 0.2 to 0.7 eV under the highest, and with nitrogen can put it further. Its conduction edge passes over up to as many empty levels that are spread over fewer than ten atoms.", "run_times": ["r²SCAN and HSE06 on the channel's crystal (4 atoms): 11 s on 16 vCPUs (Intel Xeon).", "melt, quench and vibrations of the glass with PET-MAD, 6 runs (100 atoms): 2,195 to 3,966 s each on 4 vCPUs (AMD EPYC).", "r²SCAN relaxation of the glass in the DFT code, 6 runs (100 atoms): 201 to 616 s each on 16 vCPUs (AMD EPYC, Intel Xeon).", "levels of the glass in the DFT code, once with HSE06 and twice with dielectric-dependent PBE0, 6 runs (100 atoms): 675 to 823 s each on 16 vCPUs (Intel Xeon).", "melt and quench of the insulator on the channel with PET-MAD, 10 runs (277 atoms): 797 to 1,746 s each on 16 vCPUs (AMD EPYC, Intel Xeon).", "r²SCAN relaxation of the stack in the DFT code, 10 runs (367 atoms): 353 to 829 s each on 16 vCPUs (AMD EPYC, Intel Xeon)."]}